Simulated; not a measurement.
{"formula": "HfMnGa", "space_group": "P6_3/mmc", "property": "magnetic ground state among collinear orders", "method": {"name": "r²SCAN", "program": "dft", "known_error": "On metals of V to Ni other than oxides and halides in our tests, it told rightly whether a magnet has a net moment or is an antiferromagnet in 82 of 96, made strong magnets' net moments 14% too large on average, and gave moments to 13 of 22 that have no magnetic order. Its competing phases and elements may have used any of our builds. Put on one zero, their energies agreed within 0.13 meV per atom in nine of ten, but about one magnetic run in fifty ended in another state."}, "notes": ["The moments are spins alone, and a site's is that within a sphere whose radius is about 0.4 of its atom's shortest bond.", "The values with spin–orbit coupling rest on a further run, with no atom moved and the spins started along c. All the others leave it out.", "Plain r²SCAN's moments in the antiferromagnetic metals that we tested were about right where the measured ones are large, but 1 to 2 μB too high where those are about 2 μB or less. Plain r²SCAN also gives moments, small or large, to many metals that have no magnetic order.", "r²SCAN's large moments on Mn made several metals' volumes over 5% too large in our tests."], "caution": "Some of these results are doubtful; see the notes after them.", "values": {"magnetic_order": "antiferromagnetic", "kind_of_order_is_decided_in_this_method": true, "net_moment_μB_per_formula_unit": 0.0, "site_moments_μB": {"Mn": [3.5, -3.5]}, "with_spin_orbit": {"sizes_of_spin_moments_μB": {"Mn": 3.5}}, "without_it_on_the_same_k_points": {"sizes_of_spin_moments_μB": {"Mn": 3.5}}, "list_of_orders": [{"order": "the ground state's order (spins opposed in 1/3 of the Mn–Mn pairs at 3.91 Å, 2/3 at 4.41 Å, all at 5.89 Å and none at 5.93 Å)", "energy_meV_per_magnetic_atom": -97}, {"order": "spins opposed in 1/3 of the Mn–Mn pairs at 3.91 Å, 2/3 at 4.41 Å, 2/3 at 5.89 Å and none at 5.93 Å", "energy_meV_per_magnetic_atom": -81}, {"order": "parallel spins", "energy_meV_per_magnetic_atom": 0}, {"order": "spins opposed in 2/3 of the Mn–Mn pairs at 3.91 Å, 2/3 at 4.41 Å, none at 5.89 Å and none at 5.93 Å", "energy_meV_per_magnetic_atom": 40}, {"order": "spins opposed in all of the Mn–Mn pairs at 3.91 Å, none at 4.41 Å, all at 5.89 Å and none at 5.93 Å", "energy_meV_per_magnetic_atom": 221}]}, "structure": {"cell": {"a": 4.43, "c": 5.944}, "sites": [["Hf", "2a", 0, 0, 0], ["Mn", "2c", "1/3", "2/3", 0.25], ["Ga", "2d", "1/3", "2/3", 0.75]], "relaxed_in": "r²SCAN", "starting_structure": "a calculated one from the Alexandria database"}, "ground_state": {"method": "r²SCAN", "program": "dft", "energy_above_hull_meV_per_atom": 8}, "notes_on_the_results": {"notes": ["By their coarse meshes of k-points, the list's energies can be several meV off.", "Spins are opposed in 1/3 of the Mn–Mn pairs at 3.92 Å and in 2/3 at 4.43 Å. The spins form (100) layers 1.3 to 2.6 Å apart, two up and two down.", "This is the lowest state found from eight collinear starts. The list's distances and energies, per Mn, are from rougher runs with fewer k-points, on the structure relaxed from parallel spins. With the two compared states relaxed and with the full k-points, this state lies 103 meV per Mn below parallel spins. The list leaves out further states, from +43 up.", "In its magnetic order, a distortion strains the crystal by up to 0.4% and shifts atoms by up to 0.02 Å, which is averaged out in the structure that is given."]}}